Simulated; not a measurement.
{"formula": "Rb6Si10O23", "space_group": "Amm2", "property": "large polarons", "method": {"name": "r²SCAN, by Fröhlich's model and Feynman's solution of it, from the band masses, the Born charges and the vibrations at Γ", "program": "dft", "known_error": "In our tests on six simple semiconductors and halides, the electrons' coupling lay within 20% of the value that follows from measurements in five (listed by Devreese, arXiv:cond-mat/0004497) and was half of it in CuCl (whose measured phonon we took from memory), and holes, edges of d or f bands and compounds of Pb, Bi or Po weren't tested."}, "notes": ["Masses are in electron masses, at the polar phonons' energy from each band edge, and α is the Fröhlich coupling. The model leaves out short-range forces, which can trap a carrier whatever its α.", "Here k is in the reciprocal vectors of the cell that is given.", "The remaining notes are on the crystal's structure and ground state.", "The gap in r²SCAN is typically 20 to 30% too narrow, by our tests."], "values": {"electron_frohlich_coupling": 3.81, "electron_polaron_binding_meV": 162, "electron_polaron_mass_m_e": 1.1, "hole_frohlich_coupling": 19.2, "hole_polaron_binding_meV": null, "hole_polaron_mass_m_e": null, "mean_longitudinal_polar_phonon_meV": 40}, "structure": {"cell": {"a": 8.06, "b": 16.308, "c": 9.344}, "sites": [["Rb", "2a", 0, 0, 0], ["Rb", "2b", 0.5, 0, 0.0076], ["Rb", "4d", 0, 0.1215, 0.6356], ["Rb", "4e", 0.5, 0.1189, 0.6487], ["Si", "4c", 0.1997, 0, 0.3559], ["Si", "8f", 0.1906, 0.1955, 0.9734], ["Si", "8f", 0.3119, 0.1731, 0.2745], ["O", "2a", 0, 0, 0.3256], ["O", "4c", 0.2481, 0, 0.5184], ["O", "4d", 0, 0.1872, 0.0346], ["O", "4e", 0.5, 0.1854, 0.3337], ["O", "8f", 0.1906, 0.2147, 0.3906], ["O", "8f", 0.2493, 0.1208, 0.881], ["O", "8f", 0.2705, 0.077, 0.2582], ["O", "8f", 0.2999, 0.2159, 0.1191]], "relaxed_in": "r²SCAN", "starting_structure": "a measured one from the Crystallography Open Database"}, "ground_state": {"method": "r²SCAN", "program": "dft", "energy_above_hull_meV_per_atom": 0, "magnetic_order": "none"}, "notes_on_the_results": {"notes": ["ε∞ is 2.37 and ε₀ is 6.46, and 1/ε∞ − 1/ε₀, as a mean over directions, is 0.266. The longitudinal polar modes that screen most lie between 11 and 142 meV. One mean stands for them only roughly.", "Electrons, at Γ: the conductivity mass is 0.47, and α uses ⟨√m⟩² = 0.47. Summed over the polar modes, α is 3.81, and with a mean phonon of 40 meV the length √(ħ/2mω) is 14.2 Å. The polaron is bound by 162 meV, and its mass is 1.1.", "Holes, at the zone-boundary point k = (0.5, 1, 0): the conductivity mass is 8.0, and α uses ⟨√m⟩² = 12, over 2 bands. Summed over the polar modes, α is 19.22, and with a mean phonon of 41 meV the length √(ħ/2mω) is 2.8 Å. The polaron is bound by 1710 meV, and its mass is 110000. With the band's anisotropy, the coupling is taken to add to the polaron's mass as α = 28.90 would in a round band. The bands' mixing, which is left out, would make the polaron heavier. By direction and band, the masses run from about 3.2 to 79 or more, so one mass stands for them only roughly. The polaron's binding and mass count as no value, since so strongly coupled a carrier may well trap itself and hop, which a large polaron's model doesn't describe."]}, "run_times": {"this_property": ["r²SCAN DFPT Γ-point phonons, permittivity and Born charges with their ground state (39 atoms, 16 k-points, further k-points of its own for the field's response): 7.1 min on 4 vCPUs (Intel Xeon Platinum 8124M).", "r²SCAN single point with band energies, 2 runs (39 atoms, 16 k-points, bands at 56 k-points): 47 to 54 s each on 16 vCPUs (Intel Xeon).", "Together these used 55 vCPU-minutes."]}}